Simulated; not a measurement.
{"formula": "Fr2CuAsCl6", "space_group": "Fm-3m", "property": "effective masses", "method": {"name": "r²SCAN+rVV10 without spin–orbit coupling or phonons, as the bare bands' conductivity masses, averaged over each edge's carriers at 300 K", "program": "The DFT code and BoltzTraP2 26.3.1"}, "notes": ["The distance to the next band is the least at one k-point, among the states within 0.1 eV of the edge.", "The remaining notes are on the crystal's structure and ground state.", "Nearly all the compounds of Fr from which the hull is built are copies of like elements' compounds, so a missing competing phase is likelier than usual.", "r²SCAN binds monovalent Cu in halides too weakly against divalent Cu and the metal, by 0.3 to 0.5 eV for each Cu atom in our tests against measurement. So it makes the real CuCl, CuBr and CuI unstable, and halides with less Cu too stable.", "r²SCAN+rVV10 puts Cu's and Ag's filled d levels too high, so such a compound's gap is typically 1 to 2 eV too narrow, and can close."], "caution": "Some of these results are doubtful; see the notes after them.", "structure": {"cell": {"a": 10.145}, "sites": [["Fr", "8c", 0.25, 0.25, 0.25], ["Cu", "4a", 0, 0, 0], ["As", "4b", 0.5, 0.5, 0.5], ["Cl", "24e", 0.2489, 0, 0]], "relaxed_in": "r²SCAN+rVV10", "starting_structure": "a guess, made by putting other elements into another crystal's structure, with its cell estimated from like compounds, by learned potentials and a fit to DFT's volumes"}, "values": {"electron_mass_mₑ": 0.36, "electron_density_of_states_mass_mₑ": 0.9, "effective_density_of_conduction_states_at_300_K_per_cm3": 2.1e+19, "conduction_bottom_at": "L", "distance_to_the_next_conduction_band_eV": 2.03, "hole_mass_mₑ": 0.49, "hole_density_of_states_mass_mₑ": 1.4, "effective_density_of_valence_states_at_300_K_per_cm3": 4e+19, "valence_top_at": "X", "distance_to_the_next_valence_band_eV": 0.37}, "ground_state": {"method": "r²SCAN+rVV10", "program": "dft", "energy_above_hull_meV_per_atom": 33, "magnetic_order": "none"}, "notes_on_the_results": {"notes": ["The gap of these bands, 0.67 eV, is well under HSE06's with spin–orbit coupling, 1.53, so their edges may be other states than the real ones, or have other shapes."], "on_the_method": {"known_error": "These bands' gap is far from HSE06's, which our tests don't cover, and a light band's mass can then be off by a factor of two or more."}}, "run_times": {"this_property": ["r²SCAN+rVV10 single point with band energies (10 atoms, 5×5×5 k-mesh, bands at 16 k-points): 32 s on 4 vCPUs (Intel Xeon).", "r²SCAN+rVV10 single point with band energies, 5 runs (10 atoms, 5×5×5 k-mesh): from 11 s (bands at 92 k-points) to 44 s (bands at 320 k-points) on 16 vCPUs (Intel Xeon), summing to 2.4 min.", "BoltzTraP2, band interpolation and Boltzmann transport (10 atoms, 3 bands, 408 irreducible k-points): 12 s on 4 vCPUs (AMD EPYC).", "Together these used 41 vCPU-minutes."]}}